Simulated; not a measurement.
{"formula": "K2BiF8", "space_group": "C2/m", "property": "Bader charges", "method": {"name": "r²SCAN, with Bader's analysis of the density", "program": "our DFT code", "known_error": "In our tests on over 100 crystals, our DFT code's and VASP's mean charges of an element differed by 0.01 e in the median, and by about 0.3 e at most, in perchlorates, where our DFT code's match a calculation with all the electrons."}, "notes": ["Sites are numbered by element in the order of the structure's list, and are given only where an element's atoms differ by 0.05 e or more.", "A Bader charge is not an oxidation state: in a salt it's usually smaller, and in an alloy it also counts how the atoms share the space.", "Our own script averages the atoms' charges, and gives any maximum of the density on a bond between two like atoms of a non-metal or metalloid to those atoms.", "The values leave out spin–orbit coupling.", "The remaining notes are on the crystal's structure and ground state.", "Where the moments lie on non-metals, the gap in r²SCAN can be far narrower than a hybrid functional's.", "r²SCAN can choose the wrong magnetic order, or give one to a crystal that really has none."], "caution": "The crystal's structure or ground state is in some doubt; see the notes after the results.", "structure": {"cell": {"a": 10.71, "b": 7.914, "c": 4.905, "beta": 104.67}, "sites": [["K", "4i", 0.3332, 0, 0.5723], ["Bi", "2a", 0, 0, 0], ["F", "4i", 0.1145, 0, 0.7369], ["F", "4i", 0.4351, 0, 0.1142], ["F", "8j", 0.1172, 0.1742, 0.2318]], "relaxed_in": "r²SCAN", "starting_structure": "a calculated one from the Alexandria database"}, "values": {"mean_charges_e": {"K": 0.92, "Bi": 3.03, "F": -0.61}, "charges_of_unlike_sites_e": {"F1": -0.65, "F2": -0.45, "F3": -0.66}, "mean_basin_volumes_Å3": {"K": 19.6, "Bi": 11.7, "F": 16.9}}, "ground_state": {"method": "r²SCAN", "program": "our DFT code", "energy_above_hull_meV_per_atom": 76, "magnetic_order": "ferromagnetic", "kind_of_order_is_decided_in_this_method": false}, "notes_on_the_results": {"notes": ["The basins leave out 7% of the cell, where the density is under 0.001 electrons per bohr³.", "The remaining notes are on the crystal's structure and ground state.", "The magnetic order is undecided, since the lowest states are too close to rank with confidence."]}, "run_times": {"this_property": ["Our DFT code, r²SCAN single point with Bader charges (11 atoms, 256 k-points, spin-polarised): 25 s on 16 vCPUs (Intel Xeon)."]}}